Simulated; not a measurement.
{"series": "Core levels of the products of the adsorption of EtCOOH on bare oxides", "what_changes": "the oxide", "about": "These values are gathered from the members' own records, and the series may have further members that aren't given here. A pair of members is compared in the methods that have both. The methods disagree on it if two put it in opposite orders, each by more than any stated margin, and it's otherwise too close to tell if one is within that margin. Signs are counted likewise. A percentage is null where the mean size is within the margin. Agreement between methods doesn't show that they're right.", "quantities": [{"quantity": "O 1s binding energy from the clean face's vacuum level, in eV", "methods_and_checks": ["Plane-wave PAW DFT in VASP 6.6.1, as the difference of total energies with and without a core hole, corrected on a surface for the hole's periodic images. Each functional takes the same structure, which r²SCAN+rVV10 in our DFT code relaxed, mostly from a learned potential's proposal. Each element's binding energies are tied to one measured line, so the functionals' agreement on their size shows little, and it's their changes between members that test them. The runs have a frozen core, and on our test molecules r²SCAN's 2p shifts of Al, Si, P and S were on average 6 to 7% larger than all-electron PySCF's, by up to 0.6 eV, and some metals' were off by as large a share or more. A small shift whose initial- and final-state parts nearly cancel can be off by a larger one. A member with unlike atoms of an element gives the sort that its note names. Unless the quantity names an element, that atom can be of another element from one member to the next, as the one that binds comes first. Outside metals each face has its own zero, its vacuum level, so a change of binding energy between faces includes that of their potentials, and spectra wouldn't show it as it stands. Members can differ in their site and coverage, and their own records have the known errors."], "members": [{"member": "bare α-Al₂O₃(0001)", "note": "1s of O in C3H5O2, bonded to C, and to Al of the surface", "r²SCAN": 537.49, "HSE06": 537.45, "PBEsol": 537.53}, {"member": "bare monoclinic ZrO₂(-111)", "note": "1s of O in C3H5O2, bonded to C, and to Zr of the surface; its sort is unchecked against measurements", "r²SCAN": 536.92, "HSE06": 536.91, "PBEsol": 536.98}, {"member": "bare monoclinic HfO₂(-111)", "note": "1s of O in C3H5O2, bonded to C, and to Hf of the surface; its sort is unchecked against measurements", "r²SCAN": 537.17, "HSE06": 537.15, "PBEsol": 537.22}], "agreement": {"margin": 0.1, "all methods": {"on_each_member's_sign": {"agree": 3, "disagree": 0}, "on_each_pair's_order": {"agree": 3, "disagree": 0}}, "HSE06 against r²SCAN": {"on_each_member's_sign": {"agree": 3, "disagree": 0}, "on_each_pair's_order": {"agree": 3, "disagree": 0}, "mean_difference": -0.0233, "mean_absolute_difference_as_percent_of_the_mean_size": 0.0, "mean_absolute_difference_in_changes_between_members_as_percent_of_their_mean_size": 5.3}, "PBEsol against r²SCAN": {"on_each_member's_sign": {"agree": 3, "disagree": 0}, "on_each_pair's_order": {"agree": 3, "disagree": 0}, "mean_difference": 0.05, "mean_absolute_difference_as_percent_of_the_mean_size": 0.0, "mean_absolute_difference_in_changes_between_members_as_percent_of_their_mean_size": 3.5}}}, {"quantity": "shift from free EtCOOH's O bonded to C, in eV", "methods_and_checks": ["Plane-wave PAW DFT in VASP 6.6.1, as the difference of total energies with and without a core hole, corrected on a surface for the hole's periodic images. Each functional takes the same structure, which r²SCAN+rVV10 in our DFT code relaxed, mostly from a learned potential's proposal. Each element's binding energies are tied to one measured line, so the functionals' agreement on their size shows little, and it's their changes between members that test them. The runs have a frozen core, and on our test molecules r²SCAN's 2p shifts of Al, Si, P and S were on average 6 to 7% larger than all-electron PySCF's, by up to 0.6 eV, and some metals' were off by as large a share or more. A small shift whose initial- and final-state parts nearly cancel can be off by a larger one. A member with unlike atoms of an element gives the sort that its note names. Unless the quantity names an element, that atom can be of another element from one member to the next, as the one that binds comes first. Outside metals each face has its own zero, its vacuum level, so a change of binding energy between faces includes that of their potentials, and spectra wouldn't show it as it stands. Members can differ in their site and coverage, and their own records have the known errors."], "members": [{"member": "bare α-Al₂O₃(0001)", "note": "1s of O in C3H5O2, bonded to C, and to Al of the surface; counted from free EtCOOH's O bonded to C", "r²SCAN": -0.57, "HSE06": -0.61, "PBEsol": -0.59}, {"member": "bare monoclinic ZrO₂(-111)", "note": "1s of O in C3H5O2, bonded to C, and to Zr of the surface; counted from free EtCOOH's O bonded to C; its sort is unchecked against measurements", "r²SCAN": -1.14, "HSE06": -1.15, "PBEsol": -1.15}, {"member": "bare monoclinic HfO₂(-111)", "note": "1s of O in C3H5O2, bonded to C, and to Hf of the surface; counted from free EtCOOH's O bonded to C; its sort is unchecked against measurements", "r²SCAN": -0.89, "HSE06": -0.91, "PBEsol": -0.91}], "agreement": {"margin": 0.1, "all methods": {"on_each_member's_sign": {"agree": 3, "disagree": 0}, "on_each_pair's_order": {"agree": 3, "disagree": 0}}, "HSE06 against r²SCAN": {"on_each_member's_sign": {"agree": 3, "disagree": 0}, "on_each_pair's_order": {"agree": 3, "disagree": 0}, "mean_difference": -0.0233, "mean_absolute_difference_as_percent_of_the_mean_size": 2.7, "mean_absolute_difference_in_changes_between_members_as_percent_of_their_mean_size": 5.3}, "PBEsol against r²SCAN": {"on_each_member's_sign": {"agree": 3, "disagree": 0}, "on_each_pair's_order": {"agree": 3, "disagree": 0}, "mean_difference": -0.0167, "mean_absolute_difference_as_percent_of_the_mean_size": 1.9, "mean_absolute_difference_in_changes_between_members_as_percent_of_their_mean_size": 1.8}}}, {"quantity": "C 1s binding energy from the clean face's vacuum level, in eV", "methods_and_checks": ["Plane-wave PAW DFT in VASP 6.6.1, as the difference of total energies with and without a core hole, corrected on a surface for the hole's periodic images. Each functional takes the same structure, which r²SCAN+rVV10 in our DFT code relaxed, mostly from a learned potential's proposal. Each element's binding energies are tied to one measured line, so the functionals' agreement on their size shows little, and it's their changes between members that test them. The runs have a frozen core, and on our test molecules r²SCAN's 2p shifts of Al, Si, P and S were on average 6 to 7% larger than all-electron PySCF's, by up to 0.6 eV, and some metals' were off by as large a share or more. A small shift whose initial- and final-state parts nearly cancel can be off by a larger one. A member with unlike atoms of an element gives the sort that its note names. Unless the quantity names an element, that atom can be of another element from one member to the next, as the one that binds comes first. Outside metals each face has its own zero, its vacuum level, so a change of binding energy between faces includes that of their potentials, and spectra wouldn't show it as it stands. Members can differ in their site and coverage, and their own records have the known errors."], "members": [{"member": "bare α-Al₂O₃(0001)", "note": "1s of C in C3H5O2, bonded to 2 O and C; its own record has a doubt. Its energy was slow to settle, probably as electrons drifted into a level that the hole pulls down, so every functional's value may include some or all of that transfer.", "HSE06": 294.09, "PBEsol": 293.66}, {"member": "bare monoclinic ZrO₂(-111)", "note": "1s of C in C3H5O2, bonded to 2 O and C; its own record has a doubt; its sort is unchecked against measurements. Its energy was slow to settle, probably as electrons drifted into a level that the hole pulls down, so every functional's value may include some or all of that transfer.", "r²SCAN": 293.65, "HSE06": 293.95, "PBEsol": 293.48}, {"member": "bare monoclinic HfO₂(-111)", "note": "1s of C in C3H5O2, bonded to 2 O and C; its own record has a doubt; its sort is unchecked against measurements. Its energy was slow to settle, probably as electrons drifted into a level that the hole pulls down, so every functional's value may include some or all of that transfer.", "HSE06": 294.14, "PBEsol": 293.67}]}, {"quantity": "shift from free EtCOOH's C bonded to 2 O and C, in eV", "methods_and_checks": ["Plane-wave PAW DFT in VASP 6.6.1, as the difference of total energies with and without a core hole, corrected on a surface for the hole's periodic images. Each functional takes the same structure, which r²SCAN+rVV10 in our DFT code relaxed, mostly from a learned potential's proposal. Each element's binding energies are tied to one measured line, so the functionals' agreement on their size shows little, and it's their changes between members that test them. The runs have a frozen core, and on our test molecules r²SCAN's 2p shifts of Al, Si, P and S were on average 6 to 7% larger than all-electron PySCF's, by up to 0.6 eV, and some metals' were off by as large a share or more. A small shift whose initial- and final-state parts nearly cancel can be off by a larger one. A member with unlike atoms of an element gives the sort that its note names. Unless the quantity names an element, that atom can be of another element from one member to the next, as the one that binds comes first. Outside metals each face has its own zero, its vacuum level, so a change of binding energy between faces includes that of their potentials, and spectra wouldn't show it as it stands. Members can differ in their site and coverage, and their own records have the known errors."], "members": [{"member": "bare α-Al₂O₃(0001)", "note": "1s of C in C3H5O2, bonded to 2 O and C; counted from free EtCOOH's C bonded to 2 O and C; its own record has a doubt. Its energy was slow to settle, probably as electrons drifted into a level that the hole pulls down, so every functional's value may include some or all of that transfer.", "HSE06": -1.11, "PBEsol": -1.21}, {"member": "bare monoclinic ZrO₂(-111)", "note": "1s of C in C3H5O2, bonded to 2 O and C; counted from free EtCOOH's C bonded to 2 O and C; its own record has a doubt; its sort is unchecked against measurements. Its energy was slow to settle, probably as electrons drifted into a level that the hole pulls down, so every functional's value may include some or all of that transfer.", "r²SCAN": -1.32, "HSE06": -1.24, "PBEsol": -1.39}, {"member": "bare monoclinic HfO₂(-111)", "note": "1s of C in C3H5O2, bonded to 2 O and C; counted from free EtCOOH's C bonded to 2 O and C; its own record has a doubt; its sort is unchecked against measurements. Its energy was slow to settle, probably as electrons drifted into a level that the hole pulls down, so every functional's value may include some or all of that transfer.", "HSE06": -1.05, "PBEsol": -1.21}]}, {"quantity": "shift from free EtCOOH's C bonded to 2 H and 2 C, in eV", "methods_and_checks": ["Plane-wave PAW DFT in VASP 6.6.1, as the difference of total energies with and without a core hole, corrected on a surface for the hole's periodic images. Each functional takes the same structure, which r²SCAN+rVV10 in our DFT code relaxed, mostly from a learned potential's proposal. Each element's binding energies are tied to one measured line, so the functionals' agreement on their size shows little, and it's their changes between members that test them. The runs have a frozen core, and on our test molecules r²SCAN's 2p shifts of Al, Si, P and S were on average 6 to 7% larger than all-electron PySCF's, by up to 0.6 eV, and some metals' were off by as large a share or more. A small shift whose initial- and final-state parts nearly cancel can be off by a larger one. A member with unlike atoms of an element gives the sort that its note names. Unless the quantity names an element, that atom can be of another element from one member to the next, as the one that binds comes first. Outside metals each face has its own zero, its vacuum level, so a change of binding energy between faces includes that of their potentials, and spectra wouldn't show it as it stands. Members can differ in their site and coverage, and their own records have the known errors."], "members": [{"member": "bare α-Al₂O₃(0001)", "note": "1s of C in C3H5O2, bonded to 2 H and 2 C; counted from free EtCOOH's C bonded to 2 H and 2 C", "r²SCAN": -0.84, "HSE06": -0.84, "PBEsol": -0.86}, {"member": "bare monoclinic ZrO₂(-111)", "note": "1s of C in C3H5O2, bonded to 2 H and 2 C; counted from free EtCOOH's C bonded to 2 H and 2 C; its sort is unchecked against measurements", "r²SCAN": -1.09, "HSE06": -1.07, "PBEsol": -1.11}, {"member": "bare monoclinic HfO₂(-111)", "note": "1s of C in C3H5O2, bonded to 2 H and 2 C; counted from free EtCOOH's C bonded to 2 H and 2 C; its sort is unchecked against measurements", "r²SCAN": -0.94, "HSE06": -0.93, "PBEsol": -0.97}], "agreement": {"margin": 0.1, "all methods": {"on_each_member's_sign": {"agree": 3, "disagree": 0}, "on_each_pair's_order": {"agree": 2, "disagree": 0, "too_close_to_tell": 1}}, "HSE06 against r²SCAN": {"on_each_member's_sign": {"agree": 3, "disagree": 0}, "on_each_pair's_order": {"agree": 2, "disagree": 0, "too_close_to_tell": 1}, "mean_difference": 0.01, "mean_absolute_difference_as_percent_of_the_mean_size": 1.0, "mean_absolute_difference_in_changes_between_members_as_percent_of_their_mean_size": 8.0}, "PBEsol against r²SCAN": {"on_each_member's_sign": {"agree": 3, "disagree": 0}, "on_each_pair's_order": {"agree": 2, "disagree": 0, "too_close_to_tell": 1}, "mean_difference": -0.0233, "mean_absolute_difference_as_percent_of_the_mean_size": 2.4, "mean_absolute_difference_in_changes_between_members_as_percent_of_their_mean_size": 4.0}}}, {"quantity": "shift from free EtCOOH's C bonded to 3 H and C, in eV", "methods_and_checks": ["Plane-wave PAW DFT in VASP 6.6.1, as the difference of total energies with and without a core hole, corrected on a surface for the hole's periodic images. Each functional takes the same structure, which r²SCAN+rVV10 in our DFT code relaxed, mostly from a learned potential's proposal. Each element's binding energies are tied to one measured line, so the functionals' agreement on their size shows little, and it's their changes between members that test them. The runs have a frozen core, and on our test molecules r²SCAN's 2p shifts of Al, Si, P and S were on average 6 to 7% larger than all-electron PySCF's, by up to 0.6 eV, and some metals' were off by as large a share or more. A small shift whose initial- and final-state parts nearly cancel can be off by a larger one. A member with unlike atoms of an element gives the sort that its note names. Unless the quantity names an element, that atom can be of another element from one member to the next, as the one that binds comes first. Outside metals each face has its own zero, its vacuum level, so a change of binding energy between faces includes that of their potentials, and spectra wouldn't show it as it stands. Members can differ in their site and coverage, and their own records have the known errors."], "members": [{"member": "bare α-Al₂O₃(0001)", "note": "1s of C in C3H5O2, bonded to 3 H and C; counted from free EtCOOH's C bonded to 3 H and C", "r²SCAN": -0.6, "HSE06": -0.6, "PBEsol": -0.62}, {"member": "bare monoclinic ZrO₂(-111)", "note": "1s of C in C3H5O2, bonded to 3 H and C; counted from free EtCOOH's C bonded to 3 H and C; its sort is unchecked against measurements", "r²SCAN": -0.86, "HSE06": -0.84, "PBEsol": -0.89}, {"member": "bare monoclinic HfO₂(-111)", "note": "1s of C in C3H5O2, bonded to 3 H and C; counted from free EtCOOH's C bonded to 3 H and C; its sort is unchecked against measurements", "r²SCAN": -0.76, "HSE06": -0.75, "PBEsol": -0.79}], "agreement": {"margin": 0.1, "all methods": {"on_each_member's_sign": {"agree": 3, "disagree": 0}, "on_each_pair's_order": {"agree": 2, "disagree": 0, "too_close_to_tell": 1}}, "HSE06 against r²SCAN": {"on_each_member's_sign": {"agree": 3, "disagree": 0}, "on_each_pair's_order": {"agree": 2, "disagree": 0, "too_close_to_tell": 1}, "mean_difference": 0.01, "mean_absolute_difference_as_percent_of_the_mean_size": 1.4, "mean_absolute_difference_in_changes_between_members_as_percent_of_their_mean_size": 7.7}, "PBEsol against r²SCAN": {"on_each_member's_sign": {"agree": 3, "disagree": 0}, "on_each_pair's_order": {"agree": 2, "disagree": 0, "too_close_to_tell": 1}, "mean_difference": -0.0267, "mean_absolute_difference_as_percent_of_the_mean_size": 3.6, "mean_absolute_difference_in_changes_between_members_as_percent_of_their_mean_size": 3.8}}}, {"quantity": "shift from the substrate's own line, of a surface atom that the species has changed, in eV", "methods_and_checks": ["Plane-wave PAW DFT in VASP 6.6.1, as the difference of total energies with and without a core hole, corrected on a surface for the hole's periodic images. Each functional takes the same structure, which r²SCAN+rVV10 in our DFT code relaxed, mostly from a learned potential's proposal. Each element's binding energies are tied to one measured line, so the functionals' agreement on their size shows little, and it's their changes between members that test them. The runs have a frozen core, and on our test molecules r²SCAN's 2p shifts of Al, Si, P and S were on average 6 to 7% larger than all-electron PySCF's, by up to 0.6 eV, and some metals' were off by as large a share or more. A small shift whose initial- and final-state parts nearly cancel can be off by a larger one. A member with unlike atoms of an element gives the sort that its note names. Unless the quantity names an element, that atom can be of another element from one member to the next, as the one that binds comes first. Outside metals each face has its own zero, its vacuum level, so a change of binding energy between faces includes that of their potentials, and spectra wouldn't show it as it stands. Members can differ in their site and coverage, and their own records have the known errors."], "members": [{"member": "bare α-Al₂O₃(0001)", "note": "2p3/2 of surface Al bonded to 3 O, and to O of the species", "r²SCAN": 0.07, "HSE06": 0.13, "PBEsol": 0.17}, {"member": "bare monoclinic ZrO₂(-111)", "note": "3d5/2 of surface Zr bonded to 6 O, and to O of the species; its sort is unchecked against measurements", "r²SCAN": -0.03, "HSE06": -0.01, "PBEsol": -0.04}, {"member": "bare monoclinic HfO₂(-111)", "note": "4f7/2 of surface Hf bonded to 6 O, and to O of the species; its sort is unchecked against measurements", "r²SCAN": -0.01, "HSE06": 0.01, "PBEsol": -0.02}], "agreement": {"margin": 0.1, "all methods": {"on_each_member's_sign": {"agree": 0, "disagree": 0, "too_close_to_tell": 3}, "on_each_pair's_order": {"agree": 0, "disagree": 0, "too_close_to_tell": 3}}, "HSE06 against r²SCAN": {"on_each_member's_sign": {"agree": 0, "disagree": 0, "too_close_to_tell": 3}, "on_each_pair's_order": {"agree": 0, "disagree": 0, "too_close_to_tell": 3}, "mean_difference": 0.0333, "mean_absolute_difference_as_percent_of_the_mean_size": null, "mean_absolute_difference_in_changes_between_members_as_percent_of_their_mean_size": null}, "PBEsol against r²SCAN": {"on_each_member's_sign": {"agree": 0, "disagree": 0, "too_close_to_tell": 3}, "on_each_pair's_order": {"agree": 0, "disagree": 0, "too_close_to_tell": 3}, "mean_difference": 0.0267, "mean_absolute_difference_as_percent_of_the_mean_size": null, "mean_absolute_difference_in_changes_between_members_as_percent_of_their_mean_size": null}}}]}